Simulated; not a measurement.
{"formula": "Mg3ZnIn", "space_group": "C2/m", "property": "electric field gradients and quadrupole couplings", "method": {"name": "r²SCAN", "program": "dft", "known_error": "In our tests on 74 crystals, 83 quadrupole couplings of various elements lay typically 10% from the measured ones, and within 25% four times in five, though small ones can be far off."}, "notes": ["The gradients are for atoms at rest. Vzz is the tensor's principal value of largest size. A coupling is the size of eQVzz/h, for the isotope's tabulated quadrupole moment Q (Stone, IAEA, INDC(NDS)-0833, 2021). A site's number counts its element's sites in the structure's order.", "Spin–orbit coupling is left out, which can move the gradients at and beside In. In our tests it moved some heavy elements' by next to nothing, and Bi's in Bi₂Se₃ by over half."], "caution": "Some of these results are doubtful; see the notes after them.", "values": {"sites": {"Mg1": {"Vzz_1e21_V_per_m2": -0.48, "asymmetry": 0.39, "isotope": "25Mg", "quadrupole_coupling_size_MHz": 2.29, "highest_NQR_line_MHz": 0.669}, "Mg2": {"Vzz_1e21_V_per_m2": 0.47, "asymmetry": 0.34, "isotope": "25Mg", "quadrupole_coupling_size_MHz": 2.26, "highest_NQR_line_MHz": 0.664}, "Mg3": {"Vzz_1e21_V_per_m2": -0.32, "asymmetry": 0.67, "isotope": "25Mg", "quadrupole_coupling_size_MHz": 1.55, "highest_NQR_line_MHz": 0.433}, "Zn": {"Vzz_1e21_V_per_m2": 1.07, "asymmetry": 0.56, "isotope": "67Zn", "quadrupole_coupling_size_MHz": 3.17, "highest_NQR_line_MHz": 0.901}, "In": {"Vzz_1e21_V_per_m2": 5.44, "asymmetry": 0.2, "Vzz_axis": "along its bonds to In and Mg", "isotope": "115In", "quadrupole_coupling_size_MHz": 102, "highest_NQR_line_MHz": 16.9}}}, "structure": {"cell": {"a": 10.109, "b": 4.499, "c": 9.13, "beta": 94.45}, "sites": [["Mg", "4i", 0.0378, 0, 0.3382], ["Mg", "4i", 0.2746, 0, 0.7835], ["Mg", "4i", 0.4125, 0, 0.1231], ["Zn", "4i", 0.1209, 0, 0.0562], ["In", "4i", 0.3461, 0, 0.4415]], "relaxed_in": "r²SCAN", "starting_structure": "a calculated one from the Alexandria database"}, "ground_state": {"method": "r²SCAN", "program": "dft", "energy_above_hull_meV_per_atom": 62, "magnetic_order": "none"}, "notes_on_the_results": {"notes": ["By Löwdin's projections, In's p orbital along the axis of Vzz holds 0.88 electrons, and the two across it 1.07 each on average. These counts move charge from anions to cations, so they compare only between sites with like neighbours, and to about 0.03 electron. In our tests an imbalance of under 0.2 electron followed the gradient poorly.", "At Mg1, Mg2, Mg3 and Zn, a coarser mesh of k-points may change the gradient by up to a quarter, or by 0.04 × 10²¹ V/m² where it is small."]}, "run_times": {"this_property": ["r²SCAN single point with electric field gradients, 2 runs (10 atoms): 15 s (980 k-points) and 35 s (2,160 k-points) on 16 vCPUs (AMD EPYC).", "r²SCAN single point (10 atoms, 450 k-points): 12 s on 16 vCPUs (AMD EPYC).", "Together these used 17 vCPU-minutes."]}}